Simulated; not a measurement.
{"formula": "Zr5Zn2Sb", "space_group": "I4/mcm", "property": "Bader charges", "method": {"name": "r²SCAN, with Bader's analysis of the density", "program": "our DFT code", "known_error": "In our tests on over 100 crystals, our DFT code's and VASP's mean charges of an element differed by 0.01 e in the median, and by about 0.3 e at most, in perchlorates, where our DFT code's match a calculation with all the electrons."}, "notes": ["A Bader charge is not an oxidation state: in a salt it's usually smaller, and in an alloy it also counts how the atoms share the space.", "Our own script averages the atoms' charges, and gives any maximum of the density on a bond between two like atoms of a non-metal or metalloid to those atoms.", "Electrons between the atoms, as in an electride, count as an atom's unless the density has a maximum there.", "The values leave out spin–orbit coupling.", "The remaining notes are on the crystal's structure and ground state.", "r²SCAN can give a metal moments that are too large, or that the real one lacks, and can choose the wrong order."], "values": {"mean_charges_e": {"Zr": 0.99, "Zn": -1.52, "Sb": -1.92}, "mean_basin_volumes_Å3": {"Zr": 18.6, "Zn": 21.8, "Sb": 31.5}}, "structure": {"cell": {"a": 7.253, "c": 12.768}, "sites": [["Zr", "4c", 0, 0, 0], ["Zr", "16l", 0.1634, 0.6634, 0.1477], ["Zn", "8h", 0.3713, 0.8713, 0], ["Sb", "4a", 0, 0, 0.25]], "relaxed_in": "r²SCAN", "starting_structure": "a calculated one from the Alexandria database"}, "ground_state": {"method": "r²SCAN", "program": "our DFT code", "energy_above_hull_meV_per_atom": 51, "magnetic_order": "ferromagnetic"}, "run_times": {"this_property": ["Our DFT code, r²SCAN single point with Bader charges (16 atoms, 256 k-points, spin-polarised): 54 s on 16 vCPUs (AMD EPYC)."]}}